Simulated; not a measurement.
{"material": "amorphous Si₆₃Sr₂₀Mg₁₇ oxide", "family": "silicate glasses and oxynitrides", "design": {"base": "Si", "second": "Sr", "second_percent": 20, "third": "Mg", "third_percent": 17, "fourth": null, "fourth_percent": 0, "nitrogen": 0}, "nominal_atomic_percent": {"Mg": 6.46, "O": 61.98, "Si": 23.95, "Sr": 7.6}, "method": "One cell of this glass, which learned potentials quenched from the melt and DFT then relaxed. One cell's values scatter about the glass's. Springs kept the hot anions from pairing. So fast a quench leaves more disorder than a real glass has, and the composition may really crystallise or unmix. VASP then calculated the cells in r²SCAN+rVV10 at one k-point, without spin. A cell counts as relaxed if no force is over 0.15 eV/Å. A learned potential proposes how the ions follow a strain or a field, and directions in which it slides are pinned. That can leave one cell's modulus a fifth too high. The moduli are Voigt's averages, an upper bound. Neighbours are counted within 1.32 times the cation's usual distance to its three nearest anions, and their means are over the cations. The mean bond length averages each kind of bond's median. The formation energy is from the elements' crystals and molecules, whose runs had their own cutoff and k-meshes, with no correction. The electrons' responses are plain r²SCAN's. The spectrum is of independent electrons on a finer mesh, with the empty bands raised by HSE06's shift. Tauc's line is fitted where α is 30,000 to 200,000 per cm, and no gap is given where it ends well below the cells' lowest transitions. The index is at 633 nm, from ε∞ in a finite field, with that spectrum's dispersion.", "check_against_measurements": {"summary": "Against measurements on dense films and bulk glasses of oxides and oxynitrides, this method's mean error, and its root-mean-square error in a change, were: density 1% low and 5% (45 cases); Young's modulus 18% low and 21% (29 cases); index 1% high and 3% (34 cases); dielectric constant κ 3% low and 37% (76 cases); Tauc gap 13% low and 23% (31 cases, and 1 with no value). Over amorphous materials of all sorts, they were 1% high and 2% for 50 bond lengths, and 1% high and 13% for 53 coordination numbers. No formation energy or thermal conductivity was compared.", "properties": {"density": {"bar": "met", "least_change_taken_as_resolved": "12%"}, "Young's modulus": {"bar": "missed, with an error in a change of 21% (23% among films), against a bar of 11% and 64% for predicting no change", "least_change_taken_as_resolved": "26%"}, "refractive index": {"bar": "missed, with an error in a change of 4.1% among films, against a bar of 3.5% and 19% for predicting no change", "least_change_taken_as_resolved": "7%"}, "dielectric constant κ": {"bar": "missed, with an error in a change of 37% (45% among films), against a bar of 15% and 90% for predicting no change", "least_change_taken_as_resolved": "57%"}, "Tauc gap": {"bar": "missed, with an error in a change of 23%, against a bar of 9% and 39% for predicting no change", "least_change_taken_as_resolved": "26%"}, "mean bond length": {"bar": "missed, with an error in a change of 2.7% among films, against a bar of 2% and 22% for predicting no change", "least_change_taken_as_resolved": "4%"}, "mean coordination number": {"bar": "missed, with an error in a change of 13% (15% among films), against a bar of 10% and 69% for predicting no change", "least_change_taken_as_resolved": "17%"}}}, "atoms_in_the_cell": {"Mg": 6, "O": 62, "Si": 24, "Sr": 8}, "density_g_per_cm3": 2.953, "youngs_modulus_gpa": 67.727, "mean_coordination": 4.632, "mean_bond_length_angstrom": 1.971, "formation_energy_ev_per_atom": -3.079, "static_dielectric_constant": 6.621, "refractive_index": 1.568, "tauc_gap_ev": 6.143, "bulk_modulus_gpa": 51.517, "shear_modulus_gpa": 26.437, "electronic_dielectric_constant": 2.425, "hse06_gap_between_levels_at_gamma_ev": 5.344, "failures": [], "structure_from_the_learned_potential": {"cubic_cell_side_angstrom": 11.276, "positions_angstrom": {"Mg": [[5.709, 9.505, 3.106], [4.548, 10.512, 0.486], [6.805, 3.993, 1.096], [8.486, 4.189, 8.644], [9.906, 10.556, 9.871], [6.75, 10.171, 8.645]], "O": [[5.931, 11.126, 7.125], [10.368, 5.626, 3.298], [6.416, 7.979, 4.07], [10.922, 7.681, 1.785], [1.958, 10.352, 4.088], [10.527, 2.412, 6.924], [7.526, 4.264, 2.879], [11.027, 5.728, 0.032], [6.304, 10.007, 1.239], [3.248, 5.63, 4.142], [6.512, 4.879, 8.735], [7.98, 6.637, 5.673], [4.91, 7.697, 10.957], [7.864, 2.509, 0.071], [3.769, 8.107, 8.519], [5.211, 10.042, 9.889], [10.559, 6.586, 6.357], [10.735, 9.165, 6.683], [3.811, 4.519, 8.254], [8.238, 9.238, 5.698], [1.659, 5.823, 1.954], [9.565, 0.159, 6.323], [8.561, 9.379, 11.04], [0.009, 0.326, 8.425], [5.669, 3.889, 6.335], [7.156, 1.897, 3.818], [7.809, 2.261, 8.64], [9.42, 2.993, 4.57], [9.39, 2.491, 2.139], [4.737, 8.886, 6.239], [0.598, 3.296, 0.341], [1.615, 7.753, 6.514], [2.984, 9.518, 10.617], [8.731, 9.923, 8.284], [6.348, 8.218, 8.283], [6.344, 5.696, 0.36], [5.441, 10.832, 4.534], [1.562, 7.598, 0.062], [0.462, 9.85, 10.286], [3.201, 2.929, 10.317], [0.428, 4.121, 5.366], [3.971, 10.068, 2.336], [3.774, 0.97, 0.542], [3.373, 11.098, 6.199], [5.054, 3.142, 1.162], [10.118, 3.952, 9.626], [8.264, 0.279, 1.47], [4.299, 6.353, 1.895], [4.99, 6.315, 6.9], [3.731, 5.423, 10.758], [0.929, 0.511, 6.006], [0.058, 7.974, 4.321], [2.588, 8.003, 3.037], [5.581, 2.074, 10.086], [7.354, 0.172, 10.299], [8.913, 7.915, 3.486], [1.522, 9.913, 1.477], [2.706, 1.632, 4.232], [8.796, 6.285, 8.308], [10.107, 0.961, 11.097], [9.141, 4.459, 6.612], [1.457, 4.668, 9.481]], "Si": [[5.385, 4.799, 7.628], [4.43, 2.303, 11.219], [3.044, 4.426, 9.702], [10.353, 7.191, 3.249], [8.289, 2.925, 3.368], [0.092, 4.334, 10.491], [5.057, 7.855, 7.437], [2.262, 0.368, 5.061], [4.288, 8.756, 9.915], [7.622, 10.47, 0.439], [9.258, 9.89, 6.775], [7.163, 1.786, 9.997], [1.496, 9.203, 0.013], [2.497, 9.594, 2.775], [0.154, 7.876, 5.917], [10.301, 3.573, 5.819], [2.936, 6.44, 2.818], [10.923, 0.865, 6.962], [7.874, 7.987, 4.713], [4.939, 10.508, 6.017], [0.611, 6.669, 0.986], [9.084, 6.104, 6.779], [4.838, 6.207, 0.364], [9.054, 1.557, 0.846]], "Sr": [[5.823, 5.522, 4.382], [0.384, 3.735, 2.865], [7.661, 7.211, 10.099], [7.201, 1.781, 6.279], [1.736, 9.749, 7.862], [2.217, 5.386, 6.332], [1.166, 1.235, 10.641], [4.792, 1.414, 3.043]]}}, "structure_relaxed_by_dft": {"cubic_cell_side_angstrom": 11.221, "positions_angstrom": {"Mg": [[5.679, 9.476, 3.102], [4.528, 10.464, 0.505], [6.802, 4.009, 1.074], [8.443, 4.151, 8.603], [9.857, 10.512, 9.809], [6.713, 10.134, 8.614]], "O": [[5.89, 11.098, 7.113], [10.361, 5.554, 3.286], [6.34, 7.932, 4.055], [10.859, 7.613, 1.759], [1.92, 10.29, 4.079], [10.469, 2.424, 6.933], [7.533, 4.297, 2.851], [10.958, 5.677, 0.002], [6.287, 9.998, 1.261], [3.22, 5.53, 4.118], [6.486, 4.825, 8.665], [7.9, 6.608, 5.68], [4.851, 7.707, 10.955], [7.846, 2.515, 0.063], [3.737, 8.047, 8.484], [5.178, 10.02, 9.849], [10.49, 6.572, 6.313], [10.684, 9.146, 6.639], [3.793, 4.47, 8.188], [8.191, 9.203, 5.637], [1.658, 5.745, 1.925], [9.488, 0.184, 6.294], [8.553, 9.337, 11.018], [11.217, 0.311, 8.398], [5.632, 3.849, 6.256], [7.127, 1.928, 3.757], [7.776, 2.23, 8.573], [9.39, 2.961, 4.562], [9.396, 2.522, 2.121], [4.696, 8.865, 6.218], [0.634, 3.259, 0.347], [1.615, 7.728, 6.468], [2.938, 9.509, 10.547], [8.672, 9.864, 8.24], [6.311, 8.176, 8.266], [6.327, 5.695, 0.327], [5.415, 10.822, 4.516], [1.58, 7.529, 0.063], [0.421, 9.753, 10.226], [3.187, 2.911, 10.266], [0.45, 4.102, 5.366], [3.937, 9.993, 2.333], [3.758, 0.982, 0.589], [3.338, 11.084, 6.165], [5.035, 3.178, 1.161], [10.064, 3.868, 9.578], [8.272, 0.305, 1.485], [4.289, 6.292, 1.897], [4.963, 6.281, 6.847], [3.721, 5.418, 10.672], [0.895, 0.53, 5.972], [0.034, 7.955, 4.278], [2.55, 7.926, 3.045], [5.56, 2.048, 10.054], [7.347, 0.169, 10.266], [8.833, 7.801, 3.453], [1.486, 9.844, 1.476], [2.628, 1.648, 4.163], [8.775, 6.249, 8.303], [10.095, 0.962, 11.035], [9.078, 4.444, 6.575], [1.442, 4.64, 9.413]], "Si": [[5.357, 4.757, 7.557], [4.414, 2.307, 11.18], [3.029, 4.402, 9.637], [10.296, 7.122, 3.225], [8.286, 2.949, 3.338], [0.096, 4.274, 10.431], [5.027, 7.815, 7.4], [2.219, 0.382, 5.022], [4.251, 8.731, 9.867], [7.618, 10.436, 0.469], [9.198, 9.851, 6.727], [7.143, 1.775, 9.944], [1.468, 9.132, 0.01], [2.463, 9.518, 2.772], [0.152, 7.855, 5.872], [10.257, 3.567, 5.806], [2.917, 6.37, 2.804], [10.852, 0.877, 6.945], [7.805, 7.931, 4.686], [4.902, 10.489, 5.997], [0.605, 6.596, 0.968], [9.026, 6.084, 6.764], [4.814, 6.192, 0.357], [9.053, 1.578, 0.839]], "Sr": [[5.785, 5.464, 4.317], [0.483, 3.657, 2.887], [7.674, 7.203, 10.093], [7.182, 1.765, 6.208], [1.721, 9.709, 7.83], [2.211, 5.367, 6.32], [1.208, 1.179, 10.628], [4.766, 1.468, 3.041]]}}, "run_times": ["melt and quench on the learned potential PET-MAD-S 1.6 (with VASP's single points, to correct its pressure), 6 runs (100 to 102 atoms): 6,929 to 8,523 s each on 4 vCPUs (AMD EPYC).", "r²SCAN+rVV10 relaxation in VASP, 6 runs (100 to 102 atoms): 207 to 517 s each on 16 vCPUs (Intel Xeon).", "r²SCAN response to a field in VASP, 4 runs (100 atoms): 1,174 to 1,664 s each on 16 vCPUs (AMD EPYC).", "r²SCAN+rVV10 force constants in VASP, 4 runs (100 atoms): 427 to 772 s each on 16 vCPUs (AMD EPYC, Intel Xeon).", "r²SCAN+rVV10 elastic constants in VASP, 6 runs (100 to 102 atoms): 700 to 1,187 s each on 16 vCPUs (AMD EPYC, Intel Xeon).", "HSE06 levels in VASP, 4 runs (100 atoms): 140 to 193 s each on 16 vCPUs (AMD EPYC, Intel Xeon).", "r²SCAN optical spectrum in VASP, 4 runs (100 atoms): 312 to 551 s each on 16 vCPUs (AMD EPYC, Intel Xeon).", "r²SCAN response to a field in VASP (again, by damped steps, as the Born charges had missed their sum rule) (100 atoms): 1,530 s on 16 vCPUs (AMD EPYC)."]}